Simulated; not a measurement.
{"formula": "Mg2Si", "space_group": "Fm-3m", "property": "the volume at which its energy is least, and the bulk modulus", "method": {"name": "AFQMC on the volume, starting from the crystal as relaxed in r²SCAN", "program": "Our DFT code; VASP 6.6.1", "by_quantity": ["bulk modulus: AFQMC, under hydrostatic pressure; in a supercell of 12 atoms, carried to the infinite crystal by the RPA", "volume: AFQMC; in a supercell of 12 atoms, carried to the infinite crystal by the RPA"], "in_general": "Auxiliary-field quantum Monte Carlo (AFQMC), without a constraint, in a supercell of up to 168 electrons, carried to the infinite crystal by Hartree–Fock and the random-phase approximation (RPA). It takes three volumes, without vibrations. For twelve simple crystals its volumes lay 0.9% above the measurements in Goldzak et al. (2022) on average, and r²SCAN's 1.2%. Its bulk moduli missed by 2% (at most 8%), and r²SCAN's by 3%. Our DFT code does the random walk, with harder atomic datasets than a ground state's, at their own cutoff. VASP gives Hartree–Fock and the RPA. Our own scripts choose the supercells, extrapolate in the basis and the k-mesh, and add the parts.", "caveats": ["Our DFT code calculated the energy by auxiliary-field quantum Monte Carlo (AFQMC) at 19.20, 21.22 and 23.45 Å³ per atom, in a supercell of 12 atoms at one k-point, with a basis made from PBEsol's orbitals. VASP carried it to the infinite crystal by the random-phase approximation (RPA) on Hartree–Fock orbitals.", "The errors are judged from the walk's noise, and from our tests on other crystals against measurements and in larger supercells."]}, "notes": ["Our DFT code calculated the energy by auxiliary-field quantum Monte Carlo (AFQMC) at 19.20, 21.22 and 23.45 Å³ per atom, in a supercell of 12 atoms at one k-point, with a basis made from PBEsol's orbitals. VASP carried it to the infinite crystal by the random-phase approximation (RPA) on Hartree–Fock orbitals.", "The errors are judged from the walk's noise, and from our tests on other crystals against measurements and in larger supercells. The curve's shape is r²SCAN's: the volume takes only its slope from AFQMC, and the bulk modulus its curvature too."], "structure": {"cell": {"a": 6.338}, "sites": [["Mg", "8c", 0.25, 0.25, 0.25], ["Si", "4a", 0, 0, 0]], "relaxed_in": "r²SCAN", "starting_structure": "a measured one from the Crystallography Open Database"}, "values": {"volume_by_AFQMC_in_Å³_per_atom": 21.13, "correction_by_AFQMC_to_the_volume_in_%": -0.4, "bulk_modulus_by_AFQMC_in_GPa": 57}, "notes_on_the_results": {"notes": ["Volume by AFQMC: 21.13 ± 0.23 Å³ per atom, with the atoms at rest, which is 0.4% smaller than r²SCAN's 21.22. That makes a = 6.330 ± 0.023 Å. The difference is no more than the error, so it doesn't settle which volume is the larger.", "Bulk modulus by AFQMC: 57 ± 5 GPa, at that volume. On the same path r²SCAN gives 58 GPa, at its own volume.", "From the smallest volume to the largest, AFQMC's energy changes by 1 meV per atom, and r²SCAN's by −5. Of AFQMC's, Hartree–Fock gives −81, the RPA's correlation 96 and the walk −15.", "Found in the same way, and set against r²SCAN's, the volume with Hartree–Fock alone is over 5% larger, and with the RPA on Hartree–Fock orbitals it is about 1% smaller."], "on_the_method": {"uncertainty_of_the_calculation": {"bulk modulus": "5.0 GPa", "volume": "0.23 Å³ per atom"}}}, "run_times": {"this_calculation": ["Our DFT code, PBEsol ground state (3 atoms, 4×4×4 k-mesh): 1 s on 4 vCPUs (Intel Xeon).", "Our DFT code, r²SCAN relaxation in a fixed cell, 3 runs (3 atoms, 9×9×9 k-mesh, 1 step): 2 to 12 s each on 4 vCPUs (Intel Xeon), summing to 22 s.", "Our DFT code, free-projection AFQMC energy with its PBEsol orbitals, 3 runs (12 atoms, 1 k-point, 32 correlated electrons, 104 orbitals, statistical error of 0.6 meV per atom): 5.3 to 6.4 min each on 16 vCPUs (Intel Xeon), summing to 17 min."]}}